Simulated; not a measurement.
{"formula": "C13H15ClN2O4", "space_group": "P-1", "property": "orbital make-up of the electronic states", "method": {"name": "r²SCAN+rVV10, with Löwdin's projections of the states", "program": "our DFT code", "known_error": "In our tests on 61 crystals, our DFT code and VASP agreed within 0.05 eV on a centre and 1 point on a share nine times in ten, but another choice of orbitals often changes a share by 10 to 60% of itself, and typically moves a centre by 0.1 eV, or by 0.3 for an early metal's d and 0.7 for a metal's p."}, "notes": ["Our DFT code projects the states on free atoms' orbitals, made orthogonal by Löwdin's method, and our own script averages over energy, so counts and shares are approximate.", "A shell's centre is the mean energy of the middle 80% of its filled states, over all its element's atoms, and its marks are the means around their 10% and 90% points. Its count includes its share of the bonds, so a formally empty shell has one too.", "Energies are from the valence-band top, and states are counted down to −12 eV. A shell may have gaps between its marks, so its centre is a mean and needn't be a level. Weight in a distant band can pull a mark far out, and the centre too.", "The shares of the highest filled and the lowest empty state are means over any states that are degenerate with them. Those within 0.3 eV can differ, since a flatter band nearby can outweigh that state.", "The rest of the states lies in shells that aren't named, such as most elements' outer s, or in no orbital, as between the atoms."], "caution": "Some of these results are doubtful; see the notes after them.", "values": {"filled_shells": {"C 2p": {"electrons_per_atom": 2.7, "centre_eV": -5.58, "lower_mark_eV": -9.4, "upper_mark_eV": -1.8}, "H 1s": {"electrons_per_atom": 0.7, "centre_eV": -5.91, "lower_mark_eV": -10.2, "upper_mark_eV": -3.1}, "O 2p": {"electrons_per_atom": 4.4, "centre_eV": -4.53, "lower_mark_eV": -8.4, "upper_mark_eV": -1.3}, "N 2p": {"electrons_per_atom": 3.2, "centre_eV": -5.93, "lower_mark_eV": -10.7, "upper_mark_eV": -1.5}, "Cl 3p": {"electrons_per_atom": 5.1, "centre_eV": -3.35, "lower_mark_eV": -6.3, "upper_mark_eV": -2.3}}, "shares_within_0.3_eV_of_the_valence_band_top_percent": {"C 2p": 64, "O 2p": 21, "N 2p": 12, "H 1s": 2, "the rest": 1}, "shares_within_0.3_eV_of_the_conduction_band_bottom_percent": {"N 2p": 43, "C 2p": 39, "O 2p": 14, "H 1s": 1, "the rest": 3}, "shares_of_the_highest_filled_state_percent": {"C 2p": 61, "O 2p": 24, "N 2p": 12, "H 1s": 2, "the rest": 1}, "shares_of_the_lowest_empty_state_percent": {"N 2p": 44, "C 2p": 39, "O 2p": 13, "H 1s": 2, "the rest": 3}}, "structure": {"cell": {"a": 8.307, "b": 8.844, "c": 9.46, "alpha": 107.67, "beta": 99.94, "gamma": 96.14}, "sites": [["C", "2i", -0.001, 0.0127, 0.2535], ["C", "2i", 0.0142, 0.8178, 0.6751], ["C", "2i", 0.048, 0.2596, 0.9466], ["C", "2i", 0.0919, 0.0899, 0.8989], ["C", "2i", 0.1301, 0.5898, 0.6821], ["C", "2i", 0.2609, 0.5425, 0.7836], ["C", "2i", 0.3013, 0.9227, 0.5184], ["C", "2i", 0.3237, 0.7707, 0.4335], ["C", "2i", 0.3988, 1.0003, 0.6657], ["C", "2i", 0.445, 0.6967, 0.4922], ["C", "2i", 0.458, 0.2264, 0.3624], ["C", "2i", 0.481, 0.2352, 0.8812], ["C", "2i", 0.4817, 0.076, 0.2751], ["H", "2i", 0.0088, 0.5167, 0.6612], ["H", "2i", 0.047, 0.3144, 0.8583], ["H", "2i", 0.0744, 0.7485, 0.0262], ["H", "2i", 0.1613, 0.5799, 0.573], ["H", "2i", 0.1856, 0.1241, 0.5139], ["H", "2i", 0.23, 0.5536, 0.8936], ["H", "2i", 0.2468, 0.7139, 0.3207], ["H", "2i", 0.2699, 0.4169, 0.728], ["H", "2i", 0.3816, 0.6164, 0.8023], ["H", "2i", 0.3612, 0.2812, 0.3153], ["H", "2i", 0.3914, 0.752, 0.1342], ["H", "2i", 0.4041, 0.0194, 0.1626], ["H", "2i", 0.4448, 0.3529, 0.9191], ["H", "2i", 0.4647, 0.5803, 0.4237], ["H", "2i", 0.4696, 0.1747, 0.9648], ["O", "2i", 0.0665, 0.2608, 0.4533], ["O", "2i", 0.1181, 0.7569, 0.7572], ["O", "2i", 0.1899, 0.0473, 0.9843], ["O", "2i", 0.3694, 0.1485, 0.7396], ["N", "2i", 0.0981, 0.9377, 0.3233], ["N", "2i", 0.1885, 1.0053, 0.4584], ["Cl", "2i", 0.1898, 0.3924, 0.1131]], "relaxed_in": "r²SCAN+rVV10", "starting_structure": "a measured one from the Crystallography Open Database"}, "ground_state": {"method": "r²SCAN+rVV10", "program": "our DFT code", "energy_above_hull_meV_per_atom": 285, "magnetic_order": "none"}, "notes_on_the_results": {"notes": ["What a shell has below the lowest energy that is counted, as in the 2s bands of N, O and F, is left out, so its count can be short. That limit may run through a band here, so the marks and centres of H 1s and N 2p may depend on it.", "The remaining notes are on the crystal's structure and ground state.", "Its volume ends 9% smaller than in the measured structure from which it began. The calculation leaves out thermal and zero-point expansion.", "In our tests on crystals of molecules, so narrow a gap in r²SCAN+rVV10 was typically 25 to 40% narrower than HSE06's, which may itself be too narrow."]}, "run_times": {"this_property": ["Our DFT code, r²SCAN+rVV10 single point with density of states (70 atoms, 3×3×3 k-mesh, 7×7×7 k-mesh for the density of states): 9.7 min on 16 vCPUs (Intel Xeon)."]}}